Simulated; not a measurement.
{"formula": "GdVO4", "space_group": "I4_1/amd", "property": "surface energy and band edges", "of": {"face": "(1 0 1)", "termination": "Gd, with 2 O at 0.37 Å beneath it as cut"}, "method": {"name": "r²SCAN on a slab, with HSE06 for the band edges that are marked so", "program": "dft", "known_error": "Magnets with a gap are untested, and on ten faces of other crystals ionisation energies were on average 0.8 eV too low in r²SCAN and 0.4 eV off in HSE06, and up to 1.7 and 1.1 too low."}, "notes": ["The slab was started in the crystal's magnetic order, and no other was tried at the face.", "The band edges are the crystal's own, and leave out the face's states in the gap.", "The moments are sizes, for each element's outermost atoms, however deep those lie. Each is within a sphere whose radius is about 0.4 of its atom's shortest bond, so a change in that bond at the face changes the value by that alone.", "The cut breaks 17.3 Gd–O (2.34 to 2.46 Å) bonds per nm², for the two new faces together.", "The slab's atoms weren't shaken in DFT, so any distortion that orders the orbitals at the face may have been missed. In our tests with a U on six faces whose ions have a choice of orbitals, shaking lowered two surface energies, by 12 and 23%.", "The slab is bare and stoichiometric. A learned potential (PET-OMat, with Tb for Gd) chose its cut and starting positions, from which r²SCAN relaxed it, with its middle held. A reconstruction may have been missed.", "The remaining notes are on the crystal's structure and ground state.", "In a wide-gap oxide of Ti, V, Nb, Ta, Mo or W, the gap in r²SCAN is typically 0 to 15% below the measured edge of absorption, by our tests.", "r²SCAN can choose the wrong magnetic order, or give one to a crystal that really has none."], "values": {"surface_energy_J_per_m2": 1.04, "ionisation_energy_eV": 5.95, "electron_affinity_eV": 2.57, "ionisation_energy_hse06_eV": 6.62, "electron_affinity_hse06_eV": 2.1, "gap_at_face_eV": 3.14, "filled_surface_states_above_valence_top_eV": 0.24, "tensile_surface_stress_averaged_over_directions_N_per_m": 0.1, "outer_atoms_move_out_from_slab_middle_A": {"Gd": -0.34}, "moment_within_spheres_of_topmost_atoms_μB": {"Gd": 6.82}, "their_moment_within_spheres_in_the_crystal_μB": {"Gd": 6.88}}, "structure": {"origin_choice": 2, "cell": {"a": 7.215, "c": 6.34}, "sites": [["Gd", "4a", 0, 0.75, 0.125], ["V", "4b", 0, 0.25, 0.375], ["O", "16h", 0, 0.0677, 0.2032]], "relaxed_in": "r²SCAN", "starting_structure": "a measured one from the Crystallography Open Database", "slab": {"atoms": 60, "thickness_A": 23.8, "surface_cell": {"a": 6.01, "b": 6.01, "gamma": 106.2}}}, "ground_state": {"method": "r²SCAN", "program": "dft", "energy_above_hull_meV_per_atom": 0, "magnetic_order": "antiferromagnetic"}, "run_times": {"this_property": ["The learned potential PET-OMat, first guess at the structure, which DFT may not use (12 atoms): 8 s on 4 vCPUs (Intel Xeon).", "The learned potential PET-OMat, screening and relaxations of candidate slabs, 3 runs (at most 96 atoms): from 55 s (1 face) to 5.9 min (13 faces) on 16 vCPUs (Intel Xeon), summing to 8.1 min.", "r²SCAN relaxation in a fixed cell, 6 runs (9 k-points, spin-polarised, cell with vacuum): from 1.8 min (36 atoms, 5 steps) to 4.8 min (60 atoms, 4 steps) on 16 vCPUs, summing to 18 min.", "r²SCAN single point, 6 runs (spin-polarised, cell with vacuum): from 45 s (36 atoms, 16 k-points) to 3.1 min (60 atoms, 12 k-points) on 16 vCPUs, summing to 11 min.", "r²SCAN single point, 6 runs (spin-polarised): from 51 s (24 atoms, 4 k-points, cell with vacuum) to 1.9 min (36 atoms, 4 k-points, cell with vacuum) on 4 vCPUs, summing to 8.1 min.", "r²SCAN single point with band energies, 3 runs (spin-polarised, cell with vacuum): from 1.9 min (36 atoms, 16 k-points, bands at 20 k-points) to 4.8 min (60 atoms, 12 k-points, bands at 16 k-points) on 16 vCPUs (AMD EPYC), summing to 11 min.", "r²SCAN single point with band energies, 2 runs (12 atoms, bands at 1 k-point, spin-polarised): 18 s (3×3×3 k-mesh) and 26 s (45 k-points) on 4 vCPUs (Intel Xeon).", "HSE06 single point, 4 runs (spin-polarised): from 17 s (12 atoms, 3×3×3 k-mesh) to 24 min (36 atoms, 4 k-points, cell with vacuum) on 16 vCPUs (AMD EPYC), summing to 48 min.", "Together these used 26 vCPU-hours.", "These runs were for 3 cuts of its faces together."]}}